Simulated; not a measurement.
{"formula": "Nb3RhC", "space_group": "Cmcm", "property": "Bader charges", "method": {"name": "r²SCAN, with Bader's analysis of the density", "program": "our DFT code", "known_error": "In our tests on over 100 crystals, our DFT code's and VASP's mean charges of an element differed by 0.01 e in the median, and by about 0.3 e at most, in perchlorates, where our DFT code's match a calculation with all the electrons."}, "notes": ["Sites are numbered by element in the order of the structure's list, and are given only where an element's atoms differ by 0.05 e or more.", "A Bader charge is not an oxidation state: in a salt it's usually smaller, and in an alloy it also counts how the atoms share the space.", "Our own script averages the atoms' charges, and gives any maximum of the density on a bond between two like atoms of a non-metal or metalloid to those atoms.", "Electrons between the atoms, as in an electride, count as an atom's unless the density has a maximum there."], "values": {"mean_charges_e": {"Nb": 1.19, "Rh": -1.61, "C": -1.95}, "charges_of_unlike_sites_e": {"Nb1": 1.08, "Nb2": 1.24}, "mean_basin_volumes_Å3": {"Nb": 14.1, "Rh": 20.9, "C": 11.3}}, "structure": {"cell": {"a": 3.117, "b": 11.052, "c": 8.655}, "sites": [["Nb", "4c", 0, 0.0465, 0.25], ["Nb", "8f", 0, 0.3705, 0.0512], ["Rh", "4c", 0, 0.7449, 0.25], ["C", "4a", 0, 0, 0]], "relaxed_in": "r²SCAN", "starting_structure": "a calculated one from the Alexandria database"}, "ground_state": {"method": "r²SCAN", "program": "our DFT code", "energy_above_hull_meV_per_atom": 53, "magnetic_order": "none"}, "run_times": {"this_property": ["Our DFT code, r²SCAN single point with Bader charges (10 atoms, 648 k-points): 44 s on 4 vCPUs (AMD EPYC)."]}}